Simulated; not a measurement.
{"formula": "Sr2FeO3", "space_group": "Immm", "property": "orbital make-up of the electronic states", "method": {"name": "r²SCAN+U (U = 2.5 eV on Fe), with Löwdin's projections of the states", "program": "our DFT code", "known_error": "In our tests on eleven compounds of Cr to Ni, VASP's U, which acts on other orbitals than our DFT code's, gave the d states 1 to 9 points more of the valence edge, in one made the lowest empty state another band's, and moved the d states' centre up by up to 0.4 eV and the anion's p down by up to 0.6 in the five where those were compared, while another choice of orbitals often changes a share by 10 to 60% of itself."}, "notes": ["Our DFT code projects the states on free atoms' orbitals, made orthogonal by Löwdin's method, and our own script averages over energy, so counts and shares are approximate.", "A shell's centre is the mean energy of the middle 80% of its filled states, over all its element's atoms, and its marks are the means around their 10% and 90% points. Its count includes its share of the bonds, so a formally empty shell has one too.", "What a shell has below the lowest energy that is counted, as in the 2s bands of N, O and F, is left out, so its count can be short.", "Energies are from the valence-band top, and states are counted down to −12 eV. A shell may have gaps between its marks, so its centre is a mean and needn't be a level. Weight in a distant band can pull a mark far out, and the centre too.", "The U lowers the filled states of the shell that it acts on and raises the empty ones, so these figures depend on its size.", "The shares of the highest filled and the lowest empty state are means over any states that are degenerate with them. Those within 0.3 eV can differ, since a flatter band nearby can outweigh that state.", "The rest of the states lies in shells that aren't named, such as most elements' outer s, or in no orbital, as between the atoms. Most metals' empty p shells aren't projected on, so their neighbours' counts and shares take in part of that weight.", "The empty d shell of Sr is projected on for the shares, and not for the counts.", "The d shell of Sr is wide enough to take in part of the neighbours' states, so its weight in the filled states can be too high.", "The remaining notes are on the crystal's structure and ground state.", "In our tests on oxides, the gap in r²SCAN with a U missed measured ones by 0.5 eV on average, and was about as often too wide as too narrow.", "r²SCAN+U can choose the wrong magnetic order, or give one to a crystal that really has none."], "caution": "The crystal's structure or ground state is in some doubt; see the notes after the results.", "structure": {"cell": {"a": 3.533, "b": 3.942, "c": 12.936}, "sites": [["Sr", "4i", 0, 0, 0.3504], ["Fe", "2a", 0, 0, 0], ["O", "2d", 0.5, 0, 0.5], ["O", "4i", 0, 0, 0.1571]], "relaxed_in": "r²SCAN+U (U = 2.5 eV on Fe)", "starting_structure": "a calculated one from the Materials Project"}, "values": {"filled_shells": {"Fe 3d": {"electrons_per_atom": 6.1, "centre_eV": -4.08, "lower_mark_eV": -5.8, "upper_mark_eV": -0.9}, "O 2p": {"electrons_per_atom": 5.3, "centre_eV": -2.7, "lower_mark_eV": -4.8, "upper_mark_eV": -1.5}}, "shares_within_0.3_eV_of_the_valence_band_top_percent": {"O 2p": 59, "Fe 3d": 32, "Sr 4d": 3, "the rest": 6}, "shares_within_0.3_eV_of_the_conduction_band_bottom_percent": {"Sr 4d": 72, "O 2p": 7, "Fe 3d": 3, "the rest": 18}, "shares_of_the_highest_filled_state_percent": {"O 2p": 63, "Fe 3d": 30, "Sr 4d": 3, "the rest": 4}, "shares_of_the_lowest_empty_state_percent": {"Sr 4d": 77, "O 2p": 5, "the rest": 18}}, "ground_state": {"method": "r²SCAN+U", "program": "our DFT code", "energy_above_hull_meV_per_atom": 6, "magnetic_order": "antiferromagnetic"}, "notes_on_the_results": {"notes": ["The remaining notes are on the crystal's structure and ground state.", "The lowest calculated mixture of competing phases rests on the fitted energy of Fe, with which that metal's compounds are usually off by 0.1 eV for each of its atoms, and seldom by over 0.3. Alloys and other metal-rich compounds of Fe are left out in r²SCAN+U, and one of them might lower the mixture.", "The electrons with a U may settle in several states, and this is the lowest that a search found in this cell."]}, "run_times": {"this_property": ["Our DFT code, r²SCAN+U single point with density of states, 2 runs (12 atoms, 5×5×5 k-mesh, 1,584-point k-mesh for the density of states, spin-polarised): 48 to 59 s each on 16 vCPUs (AMD EPYC).", "Of these, the runs added for the analysis of the shells used 16 vCPU-minutes.", "Of these, the runs added for the analysis of the band edges used 13 vCPU-minutes."]}}